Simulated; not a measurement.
{"formula": "Sc2PdGa3", "space_group": "Fmmm", "property": "optical response and colour of a metal", "method": {"name": "r²SCAN", "program": "dft", "known_error": "In our tests on 21 metals, its reflectance near 633 nm missed the measured one by 4 percentage points in the median, but by 19 to 28 in copper, TiN and AuAl₂, and in an earlier test by 38 in VN."}, "notes": ["The spectrum is that of independent particles, without local fields or spin–orbit coupling. The free electrons' damping isn't calculated, but taken as 0.1 eV. The transitions between bands are smeared by 0.1 eV, and their lifetimes, which would smooth peaks and dips, are left out.", "A reflectance is a flat surface's at normal incidence, and the colour is that of its mirror reflection in daylight. They and ε are means over polarisations. The film is free-standing and has that mean ε, and the sunlight is AM1.5G. The sphere is far smaller than the wavelength, and a value for a range is a mean over photon energy. The dip is the lowest clear local minimum from 390 to 750 nm, and its place is only rough.", "The lowest plasmon is taken as the first energy at which ε₁ rises through zero with an ε₂ under 2, or under 5 if that zero is sharp. The strongest peak of energy loss can lie far higher. Over 8 eV ε₁ often grazes zero, so the plasmon can be many eV wide, and another zero could have counted. Its energy hasn't been tested against measurement."], "caution": "The crystal's structure or ground state is in some doubt; see the notes after the results.", "values": {"unscreened_plasma_energy_of_free_electrons_eV": 4.17, "least_unscreened_plasma_energy_over_polarisations_eV": 3.24, "polarisation_of_plasmon_and_onset": "along a", "lowest_plasmon_eV": 13.72, "interband_onset_eV": null, "reflectance_percent": {"450 nm": 45, "550 nm": 49, "633 nm": 55, "650 nm": 56}, "permittivity_at_633_nm": {"ε1": -2.0, "ε2": 19}, "dip_in_reflectance": {"wavelength_nm": 480, "reflectance_percent": 45}, "interband_ε2": {"0.5 eV": 43, "0.75 eV": 17, "1 eV": 14, "1.25 eV": 22, "1.5 eV": 23, "2 eV": 18, "3 eV": 15, "5 eV": 11}, "plasmonic_quality_−ε1/ε2_at_633_nm": 0.11, "colour_CIELAB": {"L*": 76, "a*": 4, "b*": 5, "C*": 6}, "sunlight_absorbed_by_an_opaque_piece_percent": 44, "daylight_through_a_10_nm_film_percent": 30, "width_of_hyperbolic_range_eV": 0.0, "absorption_of_a_small_sphere_in_water_um2_per_um3": {"400 to 700 nm": 15, "700 to 1350 nm": 5.5}, "mean_interband_ε2_from_800_to_2500_nm": 21}, "structure": {"cell": {"a": 6.467, "b": 8.637, "c": 15.023}, "sites": [["Sc", "8f", 0.25, 0.25, 0.25], ["Sc", "8g", 0.2465, 0, 0], ["Pd", "8i", 0, 0, 0.1683], ["Ga", "8i", 0, 0, 0.3341], ["Ga", "16m", 0, 0.2481, 0.0833]], "relaxed_in": "r²SCAN", "starting_structure": "a calculated one from the Alexandria database"}, "ground_state": {"method": "r²SCAN", "program": "dft", "energy_above_hull_meV_per_atom": 47, "magnetic_order": "none", "kind_of_order_is_decided_in_this_method": false}, "notes_on_the_results": {"notes": ["The free electrons' plasma energy is 4.17 eV (5.5 along a, 3.4 along b and 3.2 along c). The plasmon is given for light polarised along a, where the crystal conducts best. That polarisation's ε₁ first rises through zero at 2.67 eV, but with an ε₂ of 10 that is too damped to count as a plasmon. The lowest zero that is sharp, or has little loss, is the plasmon at 13.72 eV.", "Up to 8 eV, the mean ε₂ of the transitions between bands has a local peak of 24 at 1.6 eV. For light polarised along a, the ε₂ of the transitions between bands is already over 1 at 0.3 eV, the lowest energy that is looked at, so no onset is given. A clear window, in which it stays under 1 just above the plasmon, is looked for only where the plasmon lies under 5 eV.", "At 633 nm, depending on the polarisation, it reflects 57% along a, 55% along b and 53% along c, a contrast of 3 points by the unrounded values.", "The absorption of a small sphere of it in water has no strong, clear peak between 0.5 and 5 eV, but rises to 50 μm² per μm³ by 5 eV. The sphere's plasmon needs ε₁ near −3.5 and a small ε₂.", "From 0.85 eV to 1.88 eV, ε₁ is negative for one polarisation and positive for another, and that is the widest of several such stretches. But to count as hyperbolic it has to be larger in size than ε₂ in both, and no such range is 0.05 eV wide. Within that stretch it comes nearest at 1.04 eV, where ε is −26 + 13i along a, 9.6 + 18i along b and 16 + 20i along c.", "The remaining notes are on the crystal's structure and ground state.", "The magnetic order is undecided, since the lowest states are too close to rank with confidence."]}, "run_times": {"this_property": ["r²SCAN single point with independent-particle optics (12 atoms, 297 k-points, 173 bands, k·p interpolation between the k-points): 3.2 min on 4 vCPUs (AMD EPYC)."]}}